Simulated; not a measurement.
{"formula": "ZnScInTe3", "space_group": "Pnma", "property": "orbital make-up of the electronic states", "method": {"name": "r²SCAN+rVV10, with Löwdin's projections of the states", "program": "our DFT code", "known_error": "In our tests on 61 crystals, our DFT code and VASP agreed within 0.05 eV on a centre and 1 point on a share nine times in ten, but another choice of orbitals often changes a share by 10 to 60% of itself, and typically moves a centre by 0.1 eV, or by 0.3 for an early metal's d and 0.7 for a metal's p."}, "notes": ["Our DFT code projects the states on free atoms' orbitals, made orthogonal by Löwdin's method, and our own script averages over energy, so counts and shares are approximate.", "A shell's centre is the mean energy of the middle 80% of its filled states, over all its element's atoms, and its marks are the means around their 10% and 90% points. Its count includes its share of the bonds, so a formally empty shell has one too.", "In our tests against measurement (in arXiv:1505.05245 and arXiv:2007.11150), r²SCAN put the d states of Zn and Cd 1.6 to 3.2 eV too high.", "Energies are from the valence-band top, and states are counted down to −17 eV. A shell may have gaps between its marks, so its centre is a mean and needn't be a level. Weight in a distant band can pull a mark far out, and the centre too.", "The shares of the highest filled and the lowest empty state are means over any states that are degenerate with them. Those within 0.3 eV can differ, since a flatter band nearby can outweigh that state.", "The rest of the states lies in shells that aren't named, such as most elements' outer s, or in no orbital, as between the atoms. Most metals' empty p shells aren't projected on, so their neighbours' counts and shares take in part of that weight.", "The d shell of Sc is wide enough to take in part of the neighbours' states, so its weight in the filled states can be too high.", "These states are calculated without spin–orbit coupling, which would split In 5p and Te 5p.", "The remaining notes are on the crystal's structure and ground state.", "Without spin–orbit coupling, a narrow gap in r²SCAN+rVV10 of a compound of Sb, Te, Hg or Tl can be too wide as well as too narrow."], "values": {"filled_shells": {"Zn 3d": {"electrons_per_atom": 10.0, "centre_eV": -7.58, "lower_mark_eV": -7.7, "upper_mark_eV": -7.4}, "Sc 3d": {"electrons_per_atom": 1.7, "centre_eV": -2.43, "lower_mark_eV": null, "upper_mark_eV": -1.0}, "In 5s": {"electrons_per_atom": 1.9, "centre_eV": -3.59, "lower_mark_eV": -5.8, "upper_mark_eV": -0.7}, "In 5p": {"electrons_per_atom": 1.1, "centre_eV": null, "lower_mark_eV": null, "upper_mark_eV": -1.7}, "Te 5s": {"electrons_per_atom": 1.8, "centre_eV": -11.26, "lower_mark_eV": -12.0, "upper_mark_eV": -8.5}, "Te 5p": {"electrons_per_atom": 4.7, "centre_eV": -2.69, "lower_mark_eV": -5.1, "upper_mark_eV": -1.1}}, "shares_within_0.3_eV_of_the_valence_band_top_percent": {"Te 5p": 58, "In 5s": 24, "Sc 3d": 8, "In 5p": 4, "Te 5s": 1, "the rest": 4}, "shares_within_0.3_eV_of_the_conduction_band_bottom_percent": {"Sc 3d": 72, "In 5p": 8, "Te 5p": 7, "Te 5s": 1, "the rest": 12}, "shares_of_the_highest_filled_state_percent": {"Te 5p": 55, "In 5s": 27, "In 5p": 7, "Sc 3d": 3, "Te 5s": 1, "the rest": 6}, "shares_of_the_lowest_empty_state_percent": {"Sc 3d": 70, "Te 5p": 7, "In 5p": 2, "the rest": 20}}, "structure": {"cell": {"a": 14.995, "b": 4.207, "c": 11.248}, "sites": [["Zn", "4c", 0.0172, 0.25, 0.0998], ["Sc", "4c", 0.4764, 0.25, 0.8421], ["In", "4c", 0.2593, 0.25, 0.5444], ["Te", "4c", 0.0922, 0.25, 0.8796], ["Te", "4c", 0.1461, 0.25, 0.2587], ["Te", "4c", 0.4008, 0.25, 0.0768]], "relaxed_in": "r²SCAN+rVV10", "starting_structure": "a calculated one from the Open Quantum Materials Database"}, "ground_state": {"method": "r²SCAN+rVV10", "program": "our DFT code", "energy_above_hull_meV_per_atom": 57, "magnetic_order": "none"}, "notes_on_the_results": {"notes": ["Part of In 5p lies far down, among the s bands, which pull its lower mark down to −11.4 eV, and can pull its centre too, which comes out at −4.69 eV, so neither is given as a value.", "Part of Sc 3d lies far down, among the s bands, which pull its lower mark down to −7.3 eV, so that isn't given as a value."]}, "run_times": {"this_property": ["Our DFT code, r²SCAN+rVV10 single point with density of states (24 atoms, 63 k-points, 260-point k-mesh for the density of states): 3.7 min on 16 vCPUs (Intel Xeon)."]}}